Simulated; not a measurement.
{"formula": "ZnBeTe2", "space_group": "Pmn2_1", "property": "point defect", "of": {"defect": "Li on Be's site"}, "method": {"name": "r²SCAN+rVV10 supercell at one k-point, searched from several starting structures in PBEsol, corrected for its size, and set against HSE06's band edges", "program": "VASP 6.6.1, with our DFT code for the band edges and the permittivity, and pydefect 0.10.1 for the correction", "known_error": "Twenty-four acceptors' levels were 0.26 eV from measured ones on average, and mostly too deep; formation energies were 0.5 eV off for Schottky and Frenkel pairs, nearly all in halides, and a like calculation of neutral oxygen vacancies was 0.8 eV off."}, "notes": ["Charges from +1 to −1 were calculated, in a supercell of 48 atoms whose images lie 9.9 Å apart. There, at one mean-value k-point, away from Γ, VASP relaxed eight defect structures with PBEsol, and then, with r²SCAN+rVV10, the best at each charge that the defect held. A relaxation stops, often at its first step in the second functional, once it is predicted to gain under 4 meV more in the first or 8 meV in the second, and that gain is counted. One that runs out of steps may have up to 50 meV left. The size correction (after Kumagai and Oba) uses a static permittivity of 9.0 to 9.3 by axis.", "The remaining notes are on the crystal's structure and ground state.", "The gap in r²SCAN+rVV10 is typically 20 to 30% too narrow, by our tests.", "With spin–orbit coupling a gap in r²SCAN+rVV10 is usually too narrow, so it needn't be nearer the real one than the gap without."], "caution": "Some of these results are doubtful; see the notes after them.", "values": {"host_band_gap_eV": 2.57, "stable_charges": [0, -1], "transition_levels": [{"charges": "0/-1", "above_valence_band_eV": 0.06, "below_conduction_band_eV": 2.51, "kind": "shallow acceptor"}], "formation_energy_with_fermi_level_at_valence_band_top_eV": {"0": 0.77, "-1": 0.83}, "formation_energy_with_fermi_level_in_mid_gap_eV": -0.46, "growth_for_these_energies": {"favours_the_defect": "most", "chemical_potentials_from_elements_at_0_K_eV": {"Li": -1.77, "Be": -0.92}, "in_equilibrium_with": ["the phases into which the crystal would decompose, in its place", "elemental Te", "solid BeTe from the Materials Project", "solid Li₂Te from the Materials Project"]}}, "structure": {"cell": {"a": 4.121, "b": 7.19, "c": 6.796}, "sites": [["Zn", "2a", 0, 0.0901, 0], ["Be", "2a", 0, 0.4222, 0.4972], ["Te", "2a", 0, 0.1013, 0.3837], ["Te", "2a", 0, 0.4316, 0.8623]], "relaxed_in": "r²SCAN+rVV10", "starting_structure": "a calculated one from the Alexandria database"}, "ground_state": {"method": "r²SCAN+rVV10", "program": "our DFT code", "energy_above_hull_meV_per_atom": 24, "magnetic_order": "none"}, "notes_on_the_results": {"notes": ["Aligned by the mean electrostatic potential, HSE06's valence-band top lies 0.27 eV below r²SCAN+rVV10's, and its conduction-band bottom 0.21 eV above r²SCAN+rVV10's, whose gap is 2.10 eV with the supercell's settings. These values leave out spin–orbit coupling, which narrows the ground state's gap by 0.25 eV. Unless it is said below, a deep level stays put while those edges move, so its depth changes by that edge's shift.", "The level (0/−1) is shallow: no deeper state of its hole was found by a search that began in PBEsol, and a hydrogen-like model with a calculated band mass of 0.4 free-electron masses binds it by roughly 0.064 eV.", "At a charge of −1, it has 4 Te at 2.60 to 2.64 Å, where Be had 4 Te at 2.43 to 2.49 Å.", "These energies put the crystal 24 meV per atom above its competing phases of other formulas, which is within the functional's error, so it is taken as level with them, which narrows the chemical potentials' range or fixes them.", "With the Fermi level less than 1.74 eV below the conduction-band bottom its energy is below zero, so it would form until it had pushed the Fermi level back.", "Only the nearest neighbours are listed, so longer bonds may be left out. HSE06 often makes so wide a gap too narrow, by a few tenths of an eV or, in the widest, by over 2 eV, so levels may lie further from one edge or both than is given, and one just inside the true gap may be missed. The edges' error also passes into the formation energies of charged states, and of those with a shallow or localised carrier."]}, "run_times": {"this_property": ["Our DFT code, r²SCAN single point, 2 runs (8 atoms): 4 s (54 k-points) and 10 s (180 k-points) on 4 vCPUs (AMD EPYC).", "Our DFT code, r²SCAN single point with band energies, 4 runs (8 atoms, 54 k-points): from 6 s (bands at 7 k-points) to 14 s (bands at 78 k-points) on 4 vCPUs (AMD EPYC), summing to 34 s.", "Our DFT code, HSE06 single point with band energies (8 atoms, 54 k-points, bands at 3 k-points): 48 s on 16 vCPUs (AMD EPYC).", "Our DFT code, r²SCAN single point with band energies (8 atoms, 108 k-points, bands at 4 k-points): 16 s on 4 vCPUs (AMD EPYC).", "Our DFT code, r²SCAN DFPT Γ-point phonons, permittivity and Born charges with their ground state (8 atoms, 72 k-points, further k-points of its own for the field's response): 38 s on 16 vCPUs (AMD EPYC).", "pydefect, finite-size charge corrections, 7 runs: 2 to 3 s each on 4 vCPUs (AMD EPYC), summing to 16 s.", "Its runs, timed or not, include those on the perfect crystal, and any on an element, but not those behind its hull of competing phases."]}}